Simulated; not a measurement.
{"material": "amorphous SiO₂/largely crystalline HfO₂ with an oxide layer of 50% In and 50% Sn", "family": "dipole layers between amorphous silica and largely crystalline hafnia", "design": {"dopant": "Sn", "codopant": "In", "share": 50}, "added_cations_1e14_per_cm2": {"In": 3.63, "Sn": 3.63}, "method": "Learned potentials made this structure. NEP89 quenched the two films, and PET-MAD relaxed them, and then, with every mass set to 25 u, melted the middle of the stack at 5000 K, held it at 3200 K for 4.5 ps, cooled it to 1400 K in 9 ps and then to 100 K, and relaxed it. r²SCAN at 500 eV (PAW, Γ point, dipole correction) then relaxed it for up to 12 steps, towards 0.12 eV/Å. Atoms tagged 0 stayed where the potentials put them, and those tagged 2 moved as one body. The undoped stacks' and crystalline oxides' values were calculated beforehand in the DFT code, with the same PAW files. A threshold shift is the vacuum step of a blank, which is the same stack with a layer of HfO₂, less this stack's.", "check_against_measurements": "This method missed its check: for six elements, differences between mean shifts were 0.32 V off, where 0.25 was allowed and predicting no change gives 0.44. That supports a large change's direction, and not its size. The other quantities are unchecked. No measured shift was compared for In. No measured shift was compared for Sn.", "limits": "There is no silicon channel, gate metal or fixed charge, and the layer was put at the interface by hand. The potentials have no explicit long-range electrostatics. PET-MAD's energies favour large dipoles more than r²SCAN's do, so it probably exaggerates differences between layers. The slab's free faces can set its gap. The melt's height is fixed by an assumed volume for each oxide, which the added thickness mostly repeats.", "note": "This is one small glass. Its step scatters from glass to glass by 0.6 to 1.2 V, depending on the layer, so only the mean of many is a prediction. A state's shares are as the DFT code divides it among the atoms, and another division would give other shares.", "zero_of_the_shifts": "The blank only adds HfO₂ to HfO₂, which should shift nothing, yet its vacuum step lies 0.26 ± 0.05 V from that of the stack with no layer, for an unknown cause. So the zero of these shifts is unsure by about that much, and those from the blank were mostly more negative than the measured ones. This layer's mean shift is negative from the blank and positive from the stack with no layer, so the calculation doesn't show which way it moves a threshold.", "threshold_shift_of_all_cells_V": {"mean": -0.106, "standard_error": 0.069, "cells": 125, "mean_from_the_stack_with_no_layer": 0.149}, "r2SCAN": {"vacuum_step_hafnia_less_silica_eV": -2.204, "slab_gap_eV": 3.123, "highest_filled_state_shares": {"O": 0.95, "Si": 0.0, "Hf": 0.03, "Sn": 0.0, "In": 0.01}, "lowest_empty_state_shares": {"O": 0.58, "Si": 0.03, "Hf": 0.04, "Sn": 0.16, "In": 0.19}, "threshold_shift_V": 0.839, "largest_force_left_eV_per_angstrom": 0.062, "dopants": {"In": {"effective_coordination_number": 4.23, "oxygen_bond_angstrom": 2.108, "share_of_its_oxygens_on_Si": 0.47, "share_of_its_oxygens_on_Hf": 0.53}, "Sn": {"effective_coordination_number": 4.93, "oxygen_bond_angstrom": 2.013, "share_of_its_oxygens_on_Si": 0.42, "share_of_its_oxygens_on_Hf": 0.58}}, "Si_O_Si_bridges": 40, "oxygens_on_one_Si": 16, "O_O_bonds": 0}, "structure_from_the_learned_potentials": {"cell_angstrom": [10.5, 10.5, 29.0], "elements": "O O O O O Si Si O Si Si Si Si O O O O O O Si O O O Si O Si Si O Si Si O O O O O O Si O O O O Si O O O O Si Si Si O O O Si Si Si O O O O O O O Si O O O Si O O Si Si O O Hf O O O Hf Hf O O O O Hf O O Hf O O Hf O Hf O O O Hf O O O O O Hf Hf O O O O O O O Hf O O O O O O O Hf Hf Hf Hf O O O O O Hf O O Hf Hf O O Hf Hf O O Hf Hf O Hf Hf O O O O O Sn O In O Sn Sn In In O O Sn O O O O O O O In", "tags": "0001110111010010110000111011001110100011000101001010110000100111100011111221121121211121112222111222211222222112111211222111222222121121121112211111111111111111111111", "positions_angstrom": [[0.65, 7.372, 8.54], [7.923, 1.244, 8.768], [8.606, 9.774, 5.755], [4.544, 2.486, 11.934], [3.382, 9.282, 9.508], [7.419, 7.231, 9.85], [7.054, 9.508, 6.198], [5.909, 7.911, 9.896], [7.774, 2.869, 9.097], [5.477, 3.519, 11.103], [3.577, 5.791, 7.13], [4.399, 8.353, 10.411], [9.646, 9.429, 8.063], [1.666, 3.479, 5.203], [8.875, 7.966, 9.967], [0.365, 2.667, 7.301], [8.702, 3.535, 10.232], [3.514, 7.046, 10.696], [6.63, 6.561, 6.933], [2.725, 1.775, 6.825], [2.504, 6.864, 6.531], [7.392, 6.573, 8.378], [5.916, 0.525, 14.312], [2.504, 0.609, 11.176], [0.373, 0.806, 14.717], [6.426, 0.661, 8.506], [5.87, 0.351, 10.019], [8.214, 4.603, 11.374], [10.016, 9.482, 6.495], [9.395, 3.806, 5.43], [6.23, 3.067, 9.686], [7.584, 6.024, 10.911], [7.467, 9.266, 11.642], [0.58, 0.2, 6.312], [10.382, 4.333, 16.801], [1.262, 1.297, 7.314], [8.175, 3.65, 7.744], [7.003, 2.709, 5.504], [9.331, 0.835, 14.072], [4.408, 4.667, 10.632], [0.353, 3.848, 6.155], [1.536, 0.612, 8.743], [5.041, 6.431, 7.222], [6.884, 9.824, 14.937], [3.737, 4.37, 6.384], [5.933, 5.637, 16.788], [5.783, 1.675, 5.813], [3.136, 2.977, 5.819], [6.823, 3.931, 12.017], [4.432, 2.27, 5.086], [4.792, 9.244, 11.734], [7.929, 3.869, 6.157], [3.103, 5.555, 10.219], [2.068, 10.19, 9.961], [6.676, 9.743, 7.771], [6.801, 7.912, 6.028], [5.627, 1.62, 7.448], [6.175, 0.134, 5.372], [1.074, 5.221, 13.844], [0.434, 5.36, 6.771], [0.163, 8.031, 6.078], [10.218, 8.5, 9.26], [0.74, 9.253, 10.282], [3.012, 3.007, 14.356], [6.882, 6.903, 16.287], [0.928, 6.899, 6.984], [2.892, 5.455, 8.562], [7.207, 5.324, 6.046], [6.124, 10.154, 11.477], [0.768, 4.598, 12.299], [1.74, 5.21, 11.099], [9.65, 4.863, 12.119], [10.277, 7.745, 18.507], [1.531, 0.168, 21.901], [10.275, 8.273, 23.911], [10.233, 9.14, 20.027], [3.234, 7.848, 18.384], [3.278, 1.584, 22.384], [1.393, 1.238, 18.184], [8.62, 9.084, 18.057], [6.78, 0.214, 23.856], [6.459, 0.389, 18.134], [10.276, 6.833, 22.387], [2.558, 8.112, 15.634], [3.607, 1.308, 16.885], [8.28, 5.258, 19.85], [5.027, 7.947, 22.097], [3.427, 9.307, 19.77], [1.439, 10.405, 19.695], [6.359, 0.675, 12.757], [5.028, 9.42, 23.486], [8.538, 5.419, 21.902], [3.277, 0.215, 23.857], [8.524, 7.945, 22.1], [3.012, 2.575, 18.506], [6.691, 9.217, 20.199], [1.587, 6.532, 18.256], [6.774, 8.273, 23.914], [5.027, 2.699, 22.094], [6.779, 5.464, 23.856], [5.028, 4.17, 23.484], [10.252, 2.505, 18.117], [6.714, 6.52, 20.287], [10.28, 5.464, 23.861], [3.278, 5.465, 23.859], [3.278, 8.275, 23.912], [8.538, 0.167, 21.902], [1.53, 5.417, 21.902], [10.28, 0.213, 23.859], [8.804, 5.589, 16.355], [5.068, 2.947, 17.886], [8.528, 2.696, 22.099], [1.165, 3.57, 19.127], [4.634, 8.957, 17.366], [1.65, 0.626, 13.781], [1.527, 7.946, 22.1], [10.078, 7.233, 16.349], [1.688, 5.32, 19.817], [3.276, 6.835, 22.386], [6.775, 6.834, 22.387], [1.528, 9.42, 23.486], [3.465, 4.173, 19.761], [6.556, 4.021, 19.915], [10.075, 1.176, 19.935], [5.032, 0.172, 21.901], [10.279, 3.023, 23.908], [8.528, 9.419, 23.486], [6.776, 3.024, 23.91], [1.53, 2.696, 22.097], [1.53, 4.169, 23.486], [8.398, 10.199, 19.786], [3.28, 3.024, 23.911], [3.382, 6.675, 20.182], [6.94, 2.543, 18.506], [6.777, 1.586, 22.386], [8.858, 3.457, 19.208], [8.482, 1.964, 17.176], [8.531, 4.169, 23.486], [5.213, 10.377, 19.756], [6.857, 1.382, 20.26], [4.456, 2.897, 15.802], [10.279, 1.583, 22.384], [5.029, 5.42, 21.9], [3.305, 1.324, 20.127], [1.52, 9.002, 18.178], [7.134, 4.627, 17.367], [4.336, 0.378, 14.443], [5.072, 5.347, 19.853], [6.278, 1.951, 15.074], [8.453, 9.508, 13.362], [8.46, 4.421, 14.822], [2.733, 1.901, 12.613], [0.69, 8.202, 15.065], [6.769, 9.018, 16.986], [3.174, 10.054, 15.981], [1.091, 3.02, 12.367], [0.308, 2.212, 15.567], [1.378, 3.947, 15.355], [2.74, 3.82, 16.786], [8.817, 6.338, 18.292], [9.995, 8.237, 13.552], [5.152, 4.779, 15.682], [0.526, 10.087, 15.778], [4.888, 6.178, 17.973], [10.326, 6.354, 20.241], [8.364, 2.46, 15.132]]}, "structure_after_r2SCAN": {"cell_angstrom": [10.5, 10.5, 29.0], "elements": "O O O O O Si Si O Si Si Si Si O O O O O O Si O O O Si O Si Si O Si Si O O O O O O Si O O O O Si O O O O Si Si Si O O O Si Si Si O O O O O O O Si O O O Si O O Si Si O O Hf O O O Hf Hf O O O O Hf O O Hf O O Hf O Hf O O O Hf O O O O O Hf Hf O O O O O O O Hf O O O O O O O Hf Hf Hf Hf O O O O O Hf O O Hf Hf O O Hf Hf O O Hf Hf O Hf Hf O O O O O Sn O In O Sn Sn In In O O Sn O O O O O O O In", "tags": "0001110111010010110000111011001110100011000101001010110000100111100011111221121121211121112222111222211222222112111211222111222222121121121112211111111111111111111111", "positions_angstrom": [[0.65, 7.372, 8.54], [7.923, 1.244, 8.768], [8.606, 9.774, 5.755], [4.507, 2.54, 11.832], [3.358, 9.3, 9.546], [7.404, 7.237, 9.843], [7.054, 9.508, 6.198], [5.894, 7.926, 9.897], [7.776, 2.865, 9.082], [5.493, 3.555, 11.051], [3.577, 5.791, 7.13], [4.391, 8.371, 10.426], [9.646, 9.429, 8.063], [1.666, 3.479, 5.203], [8.874, 7.935, 9.964], [0.365, 2.667, 7.301], [8.7, 3.513, 10.224], [3.505, 7.065, 10.72], [6.63, 6.561, 6.933], [2.725, 1.775, 6.825], [2.504, 6.864, 6.531], [7.392, 6.573, 8.378], [5.92, 0.846, 14.003], [2.392, 0.562, 11.258], [0.243, 1.062, 14.624], [6.426, 0.661, 8.506], [5.766, 0.368, 9.946], [8.209, 4.614, 11.331], [10.016, 9.482, 6.495], [9.395, 3.806, 5.43], [6.236, 3.081, 9.652], [7.534, 6.014, 10.892], [7.476, 9.342, 11.528], [0.58, 0.2, 6.312], [10.354, 4.659, 16.499], [1.262, 1.297, 7.314], [8.175, 3.65, 7.744], [7.003, 2.709, 5.504], [9.353, 1.267, 13.72], [4.483, 4.745, 10.589], [0.353, 3.848, 6.155], [1.536, 0.612, 8.743], [5.041, 6.431, 7.222], [6.892, 10.196, 14.69], [3.737, 4.37, 6.384], [5.928, 6.021, 16.431], [5.783, 1.675, 5.813], [3.136, 2.977, 5.819], [6.835, 3.918, 12.001], [4.432, 2.27, 5.086], [4.817, 9.281, 11.733], [7.929, 3.869, 6.157], [3.144, 5.574, 10.19], [2.03, 10.188, 9.975], [6.676, 9.743, 7.771], [6.801, 7.912, 6.028], [5.627, 1.62, 7.448], [6.175, 0.134, 5.372], [1.098, 5.382, 13.623], [0.434, 5.36, 6.771], [0.163, 8.031, 6.078], [10.205, 8.49, 9.255], [0.71, 9.253, 10.281], [2.996, 3.211, 14.191], [6.894, 7.263, 15.934], [0.928, 6.899, 6.984], [2.892, 5.455, 8.562], [7.207, 5.324, 6.046], [6.122, 10.195, 11.371], [0.778, 4.617, 12.165], [1.772, 5.16, 10.984], [9.675, 4.898, 11.99], [10.228, 8.082, 18.173], [1.504, 0.517, 21.541], [10.249, 8.622, 23.551], [10.188, 9.483, 19.697], [3.183, 8.198, 17.986], [3.252, 1.934, 22.024], [1.409, 1.558, 17.855], [8.562, 9.369, 17.756], [6.753, 0.564, 23.496], [6.479, 0.722, 17.822], [10.25, 7.182, 22.028], [2.505, 8.525, 15.433], [3.68, 1.649, 16.593], [8.255, 5.598, 19.505], [5.0, 8.297, 21.737], [3.385, 9.652, 19.384], [1.393, 10.717, 19.349], [6.45, 0.879, 12.479], [5.001, 9.77, 23.126], [8.512, 5.768, 21.542], [3.251, 0.565, 23.497], [8.498, 8.294, 21.74], [3.004, 2.906, 18.203], [6.64, 9.572, 19.879], [1.559, 6.856, 17.89], [6.747, 8.623, 23.554], [5.001, 3.048, 21.734], [6.752, 5.813, 23.496], [5.001, 4.52, 23.125], [10.226, 2.815, 17.788], [6.694, 6.868, 19.917], [10.254, 5.814, 23.501], [3.251, 5.815, 23.499], [3.252, 8.624, 23.552], [8.512, 0.517, 21.542], [1.503, 5.767, 21.542], [10.253, 0.562, 23.499], [8.803, 5.924, 16.008], [5.057, 3.339, 17.574], [8.501, 3.046, 21.739], [1.142, 3.893, 18.787], [4.628, 9.3, 17.009], [1.687, 0.723, 13.962], [1.5, 8.295, 21.741], [10.075, 7.527, 16.01], [1.662, 5.661, 19.451], [3.25, 7.185, 22.026], [6.749, 7.184, 22.028], [1.501, 9.77, 23.127], [3.441, 4.523, 19.434], [6.526, 4.378, 19.579], [10.037, 1.515, 19.562], [5.006, 0.521, 21.541], [10.253, 3.373, 23.549], [8.502, 9.769, 23.126], [6.749, 3.374, 23.55], [1.504, 3.045, 21.737], [1.504, 4.519, 23.126], [8.334, 10.538, 19.44], [3.253, 3.373, 23.551], [3.348, 7.025, 19.806], [6.929, 2.901, 18.177], [6.75, 1.936, 22.026], [8.817, 3.797, 18.858], [8.432, 2.331, 16.816], [8.504, 4.519, 23.126], [5.166, 10.729, 19.407], [6.827, 1.737, 19.918], [4.494, 3.319, 15.538], [10.252, 1.932, 22.025], [5.002, 5.77, 21.54], [3.326, 1.661, 19.804], [1.449, 9.333, 17.845], [7.097, 4.974, 16.999], [4.332, 0.647, 14.01], [5.046, 5.701, 19.488], [6.21, 2.293, 14.738], [8.524, 9.863, 13.146], [8.44, 4.768, 14.475], [2.761, 1.924, 12.592], [0.668, 8.587, 14.789], [6.752, 9.342, 16.666], [3.238, 10.438, 15.631], [1.079, 3.034, 12.354], [0.304, 2.461, 15.462], [1.365, 4.186, 15.149], [2.761, 4.192, 16.532], [8.798, 6.65, 17.94], [10.081, 8.582, 13.206], [5.13, 5.196, 15.311], [-0.042, 10.297, 15.576], [4.879, 6.547, 17.614], [10.302, 6.701, 19.887], [8.284, 2.819, 14.775]]}, "run_times": ["melt and quench of 2 cells with the learned potential PET-MAD, 64 runs (166 atoms): 2,500 to 6,075 s each on 4 vCPUs (AMD EPYC, Intel Xeon).", "r²SCAN relaxation, 127 runs (166 atoms): 131 to 1,155 s each on 16 vCPUs (AMD EPYC, Intel Xeon).", "HSE06 single point, 4 runs (166 atoms): 437 to 1,219 s each on 16 vCPUs (AMD EPYC, Intel Xeon)."]}